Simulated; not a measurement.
{"formula": "Ag2SO4", "space_group": "Fddd", "property": "quasiparticle band gap", "method": {"name": "G₀W₀ from r²SCAN with the DFT code's correction for the incomplete basis, without phonons or spin–orbit coupling, but for the values that name the coupling", "program": "The DFT code, with the basis correction from", "known_error": "In our tests on 29 compounds of Ag, G₀W₀ from r²SCAN with the basis correction and the self-energy's diagonal alone missed 16 measured band gaps by 0.2 eV on average (by 7% in the median) and by 0.4 at worst, and was too wide in 4 and too narrow in 12. It lay from 0.27 eV below to 0.70 eV above the 13 measured optical gaps, which excitons can lower, and differed from them by 9% in the median. Spin–orbit coupling was included in those tests."}, "notes": ["For the gap with spin–orbit coupling, each band edge is moved as the coupling moves it in r²SCAN.", "Excitons absorb light below this gap: by some tens of meV in a covalent semiconductor, by up to several tenths of an eV in an oxide, and by 1 to 4 eV where molecular ions or separate groups, such as NO₂⁻ or VO₄³⁻, hold them.", "Coordinates of k are in the reciprocal axes of the conventional cell."], "caution": "The crystal's structure or ground state is in some doubt; see the notes after the results.", "structure": {"origin_choice": 2, "cell": {"a": 5.573, "b": 10.963, "c": 12.541}, "sites": [["Ag", "16f", 0.125, 0.4263, 0.125], ["S", "8a", 0.125, 0.125, 0.125], ["O", "32h", 0.0267, 0.2955, 0.4436]], "relaxed_in": "r²SCAN", "starting_structure": "a measured one from the Crystallography Open Database"}, "values": {"band_gap_eV": 4.07, "gap_type": "indirect", "valence_top_at": "near k = (0, 0, 0.83)", "conduction_bottom_at": "Γ", "least_direct_gap_eV": 4.31, "least_direct_gap_at": "Γ", "numerical_error_eV": 0.32, "quasiparticle_weight_at_valence_top": 0.79, "quasiparticle_weight_at_conduction_bottom": 0.84, "gap_between_the_same_states_in_r²SCAN_eV": 1.69, "gap_between_the_same_states_with_bare_exchange_eV": 11.5, "band_gap_with_spin_orbit_eV": 4.04, "least_direct_gap_with_spin_orbit_eV": 4.28}, "measured": ["Measured: band gap 3.86 eV (orthorhombic, powder, 300 K, UV-vis-NIR diffuse reflectance).", "Measured: optical gap 3.86 eV (at room temperature, by diffuse reflectance, on a polycrystalline sample)."], "ground_state": {"method": "r²SCAN", "program": "dft", "energy_above_hull_meV_per_atom": 0, "band_gap_eV": 1.69, "magnetic_order": "none"}, "notes_on_the_results": {"notes": ["On 45 k-points, with the screening and the empty bands cut off at 100 eV, G₀W₀'s gap is an unconverged 3.25 eV between the final edge states. Extrapolating the mesh, from 24 and 45 points, changes that by +0.01 eV. The DFT code's own correction for the incomplete basis, taken from two further runs on that finer mesh, one without it and one with it and with the program's own choice of bands and screening cutoff, changes it by +0.81 eV. An edge lies between the mesh's points, where the correction is interpolated. The numerical error is about ±0.32 eV, mostly from the basis. The basis's share of that error isn't measured for this crystal, but is taken as 40% of the correction, and at least 0.25 eV.", "G₀W₀ more than doubles r²SCAN's gap, so it depends more than usual on that start. In our tests on 14 such crystals (with an extrapolated basis), a start from HSE06 gave 0.1 to 1.3 eV more, with a median of 0.45.", "The compact d levels of Ag converge very slowly with the basis in GW, so where they form a band edge, the gap rests on the DFT code's correction for that basis, and may be off by a few tenths of an eV.", "As is usual, this G₀W₀ takes only the self-energy's diagonal, and linearises the quasiparticle equation. The weights Z are from the runs without the basis correction.", "The DFT code gives the quasiparticle levels and their correction for the basis, and our own scripts extrapolate them in k-points and interpolate them onto a denser mesh of k-points.", "The remaining notes are on the crystal's structure and ground state.", "Its cell's b ends 7% longer than in the measured structure from which it began, which is beyond the usual error."]}, "run_times": {"this_property": ["G₀W₀@r²SCAN quasiparticle energies with their ground state (14 atoms, 24 k-points, 503 bands, 100 eV screening cutoff): 29 s on 4 vCPUs (AMD EPYC).", "G₀W₀@r²SCAN quasiparticle energies with their ground state (14 atoms, 45 k-points, 503 bands, 100 eV screening cutoff): 13 s on 16 vCPUs (AMD EPYC).", "r²SCAN single point with band energies (14 atoms, 4×4×4 k-mesh, bands at 16 k-points): 9 s on 4 vCPUs (AMD EPYC).", "G₀W₀@r²SCAN quasiparticle energies without the basis correction, with their ground state (14 atoms, 45 k-points, 503 bands, 100 eV screening cutoff): 98 s on 4 vCPUs (Intel Xeon).", "G₀W₀@r²SCAN quasiparticle energies with the basis correction, with their ground state (14 atoms, 45 k-points, 331 bands, 100 eV screening cutoff): 2.3 min on 4 vCPUs (Intel Xeon).", "r²SCAN+SOC single point with band energies (14 atoms, 4×4×4 k-mesh, with a search for the band edges over many further k-points): 16 s on 16 vCPUs (AMD EPYC).", "Together these used 26 vCPU-minutes."]}}